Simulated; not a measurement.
{"formula": "HgZnSe2", "space_group": "Cm", "property": "Raman spectrum", "method": {"name": "harmonic modes at Γ, from force constants by displacements in r²SCAN+rVV10, and Born charges and Raman tensors by perturbation theory in r²SCAN, with Placzek's formula for a powder's areas at 532 nm and 300 K, off resonance", "program": "The DFT code, with our own scripts for the modes, their symmetries and their areas", "known_error": "In our tests on 40 insulators, half of 110 measured Raman lines were met within 1.4%, and nine in ten within 7%."}, "notes": ["Strongest means of largest area. Widths aren't calculated, and a narrow line may stand taller.", "Only a few kinds of bond are examined in naming a mode's motion, so it may also stretch others.", "Stability away from Γ wasn't calculated.", "The values leave out spin–orbit coupling."], "caution": "Some of these results are doubtful; see the notes after them.", "structure": {"cell": {"a": 13.765, "b": 4.132, "c": 7.256, "beta": 99.46}, "sites": [["Hg", "2a", 0, 0, 0], ["Hg", "2a", 0.2434, 0, 0.7274], ["Zn", "2a", 0.4919, 0, 0.4795], ["Zn", "2a", 0.7481, 0, 0.2386], ["Se", "2a", 0.1958, 0, 0.0671], ["Se", "2a", 0.4384, 0, 0.7828], ["Se", "2a", 0.6714, 0, 0.5196], ["Se", "2a", 0.9282, 0, 0.3168]], "relaxed_in": "r²SCAN+rVV10", "starting_structure": "a calculated one from the Alexandria database"}, "values": {"lines_allowed_by_symmetry": 21, "strongest_line_cm-1": null, "strongest_line_percent_of_area": null, "strongest_line_efficiency_1e-9_per_cm_per_sr": null, "total_efficiency_1e-9_per_cm_per_sr": null, "lines": [{"frequency_cm-1": 17, "symmetry": "A″", "area_percent_of_strongest": null, "kinetic_energy_and_motion": "Hg 84%, Se 16%"}, {"frequency_cm-1": 28, "symmetry": "A′", "area_percent_of_strongest": null, "kinetic_energy_and_motion": "Hg 69%, Se 23%"}, {"frequency_cm-1": 33, "symmetry": "A″", "area_percent_of_strongest": null, "kinetic_energy_and_motion": "Hg 36%, Se 32%, Zn 32%"}, {"frequency_cm-1": 45, "symmetry": "A′", "area_percent_of_strongest": null, "kinetic_energy_and_motion": "Hg 70%, Se 18%"}, {"frequency_cm-1": 52, "symmetry": "A′", "area_percent_of_strongest": null, "kinetic_energy_and_motion": "Zn 36%, Hg 33%, Se 31%"}, {"frequency_cm-1": 54, "symmetry": "A″", "area_percent_of_strongest": null, "kinetic_energy_and_motion": "Zn 55%, Se 45%"}, {"frequency_cm-1": 106, "symmetry": "A′", "area_percent_of_strongest": null, "kinetic_energy_and_motion": "Hg 54%, Se 27%, Zn 19%"}, {"frequency_cm-1": 125, "symmetry": "A′", "area_percent_of_strongest": null, "kinetic_energy_and_motion": "Se 34%, Hg 34%, Zn 32%"}, {"frequency_cm-1": 143, "symmetry": "A′", "area_percent_of_strongest": null, "kinetic_energy_and_motion": "Zn 44%, Se 42%"}, {"frequency_cm-1": 145, "symmetry": "A″", "area_percent_of_strongest": null, "kinetic_energy_and_motion": "Se 78%, Hg 16%"}, {"frequency_cm-1": 154, "symmetry": "A″", "area_percent_of_strongest": null, "kinetic_energy_and_motion": "Se 84%, Hg 15%"}, {"frequency_cm-1": 156, "symmetry": "A′", "area_percent_of_strongest": null, "kinetic_energy_and_motion": "Se 74%, Hg 15%"}, {"frequency_cm-1": 168, "symmetry": "A′", "area_percent_of_strongest": null, "kinetic_energy_and_motion": "Se 79%, Zn 16%"}, {"frequency_cm-1": 171, "symmetry": "A′", "area_percent_of_strongest": null, "kinetic_energy_and_motion": "Se 87%"}, {"frequency_cm-1": 188, "symmetry": "A′", "area_percent_of_strongest": null, "kinetic_energy_and_motion": "Se 77%, Zn 19%"}, {"frequency_cm-1": 198, "symmetry": "A′", "area_percent_of_strongest": null, "kinetic_energy_and_motion": "Se 50%, Zn 50%; stretches Zn–Se"}, {"frequency_cm-1": 200, "symmetry": "A″", "area_percent_of_strongest": null, "kinetic_energy_and_motion": "Se 55%, Zn 45%; stretches Zn–Se"}, {"frequency_cm-1": 204, "symmetry": "A″", "area_percent_of_strongest": null, "kinetic_energy_and_motion": "Se 53%, Zn 47%; stretches Zn–Se"}, {"frequency_cm-1": 207, "symmetry": "A′", "area_percent_of_strongest": null, "kinetic_energy_and_motion": "Se 62%, Zn 37%; stretches Zn–Se"}, {"frequency_cm-1": 213, "symmetry": "A′", "area_percent_of_strongest": null, "kinetic_energy_and_motion": "Se 61%, Zn 39%; stretches Zn–Se"}, {"frequency_cm-1": 219, "symmetry": "A′", "area_percent_of_strongest": null, "kinetic_energy_and_motion": "Se 61%, Zn 39%; stretches Zn–Se"}], "optical_modes_by_where_symmetry_allows_them": {"Raman and infrared": "14A′ + 7A″"}, "mean_electronic_permittivity": 9.09}, "ground_state": {"method": "r²SCAN+rVV10", "program": "dft", "energy_above_hull_meV_per_atom": 23, "magnetic_order": "none"}, "notes_on_the_results": {"notes": ["In r²SCAN+rVV10 the least direct gap is only 0.36 eV, under our limit of 0.7 eV, below which a response of third order depends strongly on the gap, and may not be converged. So the lines' areas are unsettled, and nothing that rests on them counts as a value.", "Its lines under 50 cm⁻¹ aren't counted among the strongest, in the shares or in the efficiencies. They lie close to the laser's own line, and their areas go nearly as the inverse square of an unsure frequency. As calculated, and in percent of the strongest line above 50 cm⁻¹, those areas are under 1 at 17, 46 at 28, 448 at 33 and 33 at 45 cm⁻¹.", "By the unsettled areas, the line of largest area above 50 cm⁻¹, at 52 cm⁻¹ and of symmetry A′, has an efficiency of 2525 × 10⁻⁹ per cm and steradian, and 50% of the area of all the transverse lines above 50 cm⁻¹. Together, they have 5064 × 10⁻⁹ per cm and steradian.", "In the vibration at 52 cm⁻¹, with the largest move of an atom taken as 0.1 Å, the first-order changes of length include −0.01 to +0.02 Å for Zn–Se (2.43 to 2.47 Å long, and changing most at 2.45) and −0.03 to +0.05 Å for Hg–Se (2.65 to 2.66 Å long).", "For the three strongest lines above 50 cm⁻¹ by the unsettled areas, the sites with at least 15% of the kinetic energy are: Hg2 (25%), Zn2 (23%) and Se3 (16%) in the A′ line at 52 cm⁻¹; Se4 (52%) in the A′ line at 168 cm⁻¹; Hg1 (31%) and Hg2 (23%) in the A′ line at 106 cm⁻¹. An element's sites are numbered in the structure's order.", "With a least direct gap of only 0.36 eV in r²SCAN+rVV10, the Raman strengths are rough, and in our test a gap of 1.2 eV gave ZnO the wrong strongest line. They grow fast as a gap narrows, so any error in the gap shows in them, and a laser of 2.33 eV that is near the real gap, or above it, gives other strengths, by resonance.", "The lowest frequency is too near zero to tell whether the crystal would distort, since for such a vibration a real one under 20 cm⁻¹ can't be told from an imaginary one.", "Polar modes are given at their transverse frequencies, with only the Raman area that is scattered within about 15 cm⁻¹ of those. Their longitudinal and oblique waves scatter at other frequencies, up to 233 cm⁻¹, and are left out of the lines, the total and the shares.", "The remaining notes are on the crystal's structure and ground state.", "Another structure of this formula, one from Alexandria in space group I-42d, lies 6 meV per atom below the crystal.", "In r²SCAN+rVV10, a gap as narrow as this crystal's is often half the real one, or less."]}, "run_times": {"this_property": ["r²SCAN+rVV10 finite-difference Γ-point phonons with their ground state (8 atoms, 200 k-points): 5.2 min on 16 vCPUs (AMD EPYC).", "r²SCAN DFPT permittivity and Born charges with their ground state (8 atoms, 200 k-points, further k-points of its own for the field's response): 1.8 min on 16 vCPUs (AMD EPYC).", "r²SCAN DFPT Raman tensors and χ⁽²⁾ with their ground state (8 atoms, 48 k-points, 288-point k-mesh for the density and further k-points of its own for the field's response): 21 min on 16 vCPUs (AMD EPYC).", "Together these used 7.4 vCPU-hours."]}}